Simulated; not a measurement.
{"formula": "ZnGeAs2", "space_group": "I-42d", "property": "relaxed structure and ground state", "method": {"name": "HSEsol", "program": "dft", "in_general": "The crystal is relaxed with density functional theory in a plane-wave PAW code, using HSEsol, a hybrid of PBEsol with a quarter of exact exchange at short range, with spin. DFT starts from a learned potential's guess (PET-MAD or PET-OMat) where that lies near the starting structure, and from the starting structure too where the guess goes far. A few collinear magnetic orders are tried wherever a moment survives, and the relaxation keeps the starting symmetry unless such an order lowers it. All this is at 0 K, for perfectly ordered crystals, without zero-point energy, spin–orbit coupling, a Hubbard U or long-range dispersion forces. Here r²SCAN relaxes each crystal first and searches its magnetic orders. HSEsol then relaxes it again on a coarser k-mesh, and its energy is corrected to the usual mesh by the change that r²SCAN shows between the two. In HSE06, where we tested it, that leaves an error of about 2 meV per atom in an insulator, and up to 20 in a metal. Where both functionals give a crystal no moments and a gap of over 0.15 eV, and r²SCAN shows that the coarser mesh displaces its structure, that is corrected in the same way.", "caveats": ["HSEsol keeps HSE06's screening length, which HSE06's authors chose partly by its agreement with 13 solids' measured band gaps, and this crystal may have been among them."]}, "structure": {"cell": {"a": 5.641, "c": 11.104}, "sites": [["Zn", "4a", 0, 0, 0], ["Ge", "4b", 0, 0, 0.5], ["As", "8d", 0.2527, 0.25, 0.125]], "relaxed_in": "HSEsol", "starting_structure": "a measured one from the Crystallography Open Database", "before_relaxation": {"space_group": "I-42d", "cell": {"a": 5.67, "c": 11.15}, "sites": [["Zn", "4a", 0, 0, 0], ["Ge", "4b", 0, 0, 0.5], ["As", "8d", 0.264, 0.25, 0.125]]}}, "values": {"volume_Å3_per_atom": 22.08, "density_g_per_cm3": 5.41, "formation_energy_eV_per_atom": -0.224, "band_gap_eV": 1.1, "least_direct_gap_eV": 1.1, "magnetic_order": "none"}, "measured": ["Measured at an unlisted temperature: a = 5.670 Å and c = 11.150 Å (Pfister, Acta Crystallographica 11, 221, 1958; COD 2310650). The relaxed volume is 1.4% smaller. In the measured cell, the relaxed fractional coordinates put every atom within 0.07 Å of its measured place."], "notes_on_the_results": {"notes": ["Relaxed ZnGeAs₂: space group I-42d, 8 atoms in the primitive cell, 22.08 Å³ per atom, 5.41 g/cm³", "Neighbours: Zn has 4 As at 2.44 Å [ZnAs₄ tetrahedron]. Ge has 4 As at 2.42 Å [GeAs₄ tetrahedron]. As has 2 Ge at 2.42 Å and 2 Zn at 2.44 Å. The shortest Zn–Zn distance is 3.96 Å, Zn–Ge 3.96 Å and Ge–Ge 3.96 Å.", "Formation energy: −0.224 eV per atom, from hcp Zn (space group P6_3/mmc), Ge (space group Fd-3m) and black As (space group Cmce; HSEsol puts this form 19 meV per atom lower than grey As).", "Magnetism: no moments.", "r²SCAN had relaxed the crystal to 22.53 Å³ per atom.", "Band gap (HSEsol): 1.10 eV, direct, at Γ. On this structure r²SCAN's gap is 0.75 eV, and direct."]}, "run_times": {"this_calculation": ["r²SCAN single point, 5 runs (8 atoms): from 15 s (75 k-points) to 38 s (75 k-points, spin-polarised) on 4 vCPUs (Intel Xeon), summing to 2.3 min.", "r²SCAN relaxation (8 atoms, 5×5×5 k-mesh, 3 steps): 27 s on 4 vCPUs (Intel Xeon).", "HSEsol relaxation (8 atoms, 75 k-points, 4 steps): 3.5 min on 16 vCPUs (Intel Xeon).", "r²SCAN single point with band energies, 2 runs (8 atoms, 147 k-points): 10 s (bands at 3 k-points) and 65 s (bands at 90 k-points) on 4 vCPUs (Intel Xeon).", "HSEsol single point with band energies (8 atoms, 5×5×5 k-mesh, bands at 3 k-points): 59 s on 16 vCPUs (AMD EPYC).", "Together these used 88 vCPU-minutes."]}}